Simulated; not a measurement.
{"property": "capture of carriers at a defect's level", "host": "monoclinic HfO₂", "formula": "HfO2", "space_group": "P2_1/c", "defect": "Y on a site of Hf next to an interstitial H", "symbol": "Y_Hf–H_i", "level": "(+1/0)", "series": ["Capture at the levels of Y_Hf–H_i in monoclinic HfO₂", "Capture at the (+1/0) level of Y_Hf in monoclinic HfO₂, alone and with a neighbouring defect", "Capture at the (+1/0) level of H_i in monoclinic HfO₂, alone and with a neighbouring defect"], "method": "Every value is calculated by DFT, and not measured, in our plane-wave PAW DFT code. Each is under its method's name: the screened hybrid HSE06; DD-r²SCAN, which is r²SCAN with a share of 1/ε∞ = 0.22 of unscreened exact exchange; the middle-range hybrid HISS; or plain r²SCAN, whose gap is too narrow. The cell has 144 sites, on r²SCAN's lattice, with one mean-value k-point and smooth cutoffs centred on 510 eV (HSE06 and HISS) and 540 eV (DD-r²SCAN and r²SCAN). Each charge's start came from a search of many sites, shapes and spins in r²SCAN and HSE06, on an earlier build. HSE06 relaxed those starts. To find two states that a downhill path joins, one charge's structure is then given the other charge and relaxed. Each method relaxed both states at those spins, and followed each along the line through the minima, with closed shells kept unpolarised. Lower electronic states were searched for at both minima's structures, and not at the other points. The points take a looser SCF tolerance than the default, which moved a test's energy by under 0.2 meV. Where the carrier leaves its orbital on the defect, the difference of the two curves is extended as a straight line. Levels have Kumagai and Oba's correction (Phys. Rev. B 89, 195205), and count from that method's own band edges. The ions beyond the cell are added, as a second vibration that a point charge displaces, to the relaxation energies, Huang–Rhys factors, light, barriers and cross-sections. Cross-sections follow Alkauskas, Yan and Van de Walle (Phys. Rev. B 90, 075202), on each method's anharmonic curves. All take HSE06's electron–phonon coupling with the bands within 26 meV of the edge, uncorrected for the cell's charge, and a point charge's Sommerfeld factor at HSE06's harmonic mean mass. That analysis is by our own code. There is no spin–orbit coupling, dispersion term, vibrational entropy or narrowing of the gap by vibrations.", "lab_check": {"result": "This kind missed most of the marks that were set before it was compared with measurements. Only its levels passed. The figures are HSE06's, mostly for Si, Ge and GaN, and no gate oxide or silicon nitride was checked.", "levels": "Passed in HSE06 and DD-r²SCAN, and missed in the other two. 55 of 57 were found, and missed by 0.13 eV on average (10% of the gap), and by up to 0.67. DD-r²SCAN's missed by 0.13, HISS's by 0.18 and r²SCAN's by 0.28. Differences within a host missed by 0.14 eV, which is 90% of their mean size, though those over 0.2 eV had the right sign in 93% of pairs. The only three in oxides (Ga₂O₃ and ZnO) were all about 0.4 eV too shallow (34 to 71% of their depth). HSE06's gaps of GaN and AlN are 8% too narrow, and the other hybrids' 5 to 16% too wide. Oxides' gaps may be further off.", "relaxation_energies": "Missed. 20 were too large by 0.17 eV on average (53% of the measured mean), as an offset and not a factor, and the other hybrids' were larger still. In GaN about 0.07 eV of that comes from how the measured ones are defined. Changes within a host were good to 28%, and those over 0.1 eV had the right sign in 96% of pairs. Ten phonon energies were 37% too low, largely as they leave out the ions beyond the cell.", "light": "Missed. All 16 energies were too low, by 0.45 eV on average (17%; DD-r²SCAN's missed by 12% and HISS's by 11%) and by up to 1.3 in ZnO, though changes over 0.2 eV within a host all had the right sign. Ten widths in GaN were within 11% on average, but their order was unreliable.", "cross_sections": "Missed badly. 30 of 44 got a value. The 16 that release under three times their relaxation energy were off by a median factor of 10, and by up to 10⁵. The other 14 were off by a median factor of about 6,000, and by up to 10¹⁰ or more, nearly all too low, as were all 7 at attractive centres.", "barriers": "Missed. The cross-sections' own had a value for only 11, which missed by 0.02 eV on average, or as much as their size. Of the 16 classical barriers on the curves, 8 were under 0.1 eV, and the rest were 0.12 to 2.3 eV. So a high barrier or a small cross-section here doesn't show that the real capture is slow."}, "known_error": "A random sample, of 69 levels of 25 defects, was repeated in HSE06 in a cell about twice as large, at one k-point. In gaps over 2 eV the levels moved by 0.3% of the gap on average, the relaxation energies by 1.5% of their mean and the barriers by 5% of theirs. In narrower gaps those were 1.3%, 7% and 27%, the last mostly in a few cases. Cross-sections typically moved under twofold, but at worst by over 10⁵ (in Ge). By the later, fuller set of those repeats, about one in nine distances between the minima, and one in seven Huang–Rhys factors, moved by 10% or more. Searching 26 crossings in all coordinates changed their barriers by about 20% of their mean, and lowered 5 by over 0.1 eV. In a small cell, VASP's HSE06 repeated 172 sums of the two relaxation energies to 0.3% of their mean in the wider gaps, and to 0.5% in the narrower. In one more it ended in another electronic state, and was 55% higher. A barrier that rests on an extended curve is rough. Searching 61 defects again, with three times the random moves, found a lower state at 7 of their 183 stable charges (4%).", "definitions": "Q is the mass-weighted distance along the straight line from the higher charge's minimum (x = 0) to the lower's (x = 1). A charge's relaxation energy is its energy at the other's structure above its own minimum. Its phonon energy is from the cell's curvature along Q about that minimum, and its Huang–Rhys factor counts the phonons in its relaxation. A barrier on the curves is the least classical energy at which the two states meet, with the carrier at its band's edge. Tunnelling or a crossing off the line can make a real activation energy far lower, and a repulsive centre's field adds to it. Marcus's is (released − λ)²/4λ, for the mean relaxation energy λ, where the two are within twofold. A capture is inverted if it releases more than the final charge's relaxation energy. Light's energies are vertical ones, between the level and that band's edge. They're given where they lie in the gap and both charges keep the carrier on the defect, and don't show that it glows. A width is at half height, for a Gaussian. It takes one vibration along the line for all those in the cell, and so is narrower than they would give wherever soft and stiff ones both take part. A cross-section is for direct capture by many phonons alone, into one final structure, and is the coefficient over √(3kT/m), with the density-of-states mass. It leaves out capture through excited or hydrogen-like states, other vibrations, Auger capture and light, so a real one can be far larger. The carrier is taken to be in its band, though many oxides trap holes by themselves. A host's atom between the sites, with an empty site beside it, has sometimes just swung aside by about 1 Å, with its bonds whole. A small v is a vacancy.", "notes_with_values_in_HSE06_unless_they_name_another_method": ["In this host HSE06 traps a hole with no defect, about 0.11 eV from its band's edge. So a defect binds one only by as much as its level is deeper than that.", "Some of these results are doubtful; see the notes after them."], "band_gap_eV": {"HSE06": 5.72, "DD-r²SCAN": 6.58, "HISS": 6.58, "r²SCAN": 4.59}, "level_above_valence_band_eV": {"HSE06": 0.29, "DD-r²SCAN": 0.77, "HISS": 0.81}, "distance_between_the_minima_u½Å": {"HSE06": 3.35, "DD-r²SCAN": 3.55, "HISS": 3.67}, "longest_move_of_an_atom_Å": {"HSE06": 0.16, "DD-r²SCAN": 0.18, "HISS": 0.18}, "part_of_each_relaxation_energy_from_ions_beyond_the_cell_eV": 0.28, "states": [{"charge": 1, "net_spin_μB": 1, "structure_in_HSE06": "One H lies between the sites, with 1 O at 0.97 Å. One Y lies on a 7-fold site of Hf, with 7 O at 2.15 to 2.39 Å and 1 H at 2.76 Å. Those two atoms are 2.76 Å apart.", "relaxation_is_a_rough_one_from_an_extended_curve_in": "HSE06, DD-r²SCAN and HISS", "relaxation_energy_eV": {"HSE06": 1.02, "DD-r²SCAN": 1.24, "HISS": 1.36}, "phonon_energy_meV": {"HSE06": 25, "DD-r²SCAN": 26, "HISS": 26}, "Huang_Rhys_factor": {"HSE06": 33.0, "DD-r²SCAN": 41.0, "HISS": 44.0}}, {"charge": 0, "net_spin_μB": 0, "structure_in_HSE06": "One H lies between the sites, with 1 O at 0.97 Å. One Y lies on a 7-fold site of Hf, with 7 O at 2.15 to 2.35 Å and 1 H at 2.71 Å. Those two atoms are 2.71 Å apart.", "relaxation_energy_eV": {"HSE06": 1.29, "DD-r²SCAN": 1.4, "HISS": 1.49}, "phonon_energy_meV": {"HSE06": 28, "DD-r²SCAN": 28, "HISS": 28}, "Huang_Rhys_factor": {"HSE06": 39.0, "DD-r²SCAN": 43.0, "HISS": 46.0}}], "electron_capture": {"reaction": "Y_Hf–H_i(+1) + e⁻ → Y_Hf–H_i(0)", "centre": "attractive", "energy_released_eV": {"HSE06": 5.43, "DD-r²SCAN": 5.81, "HISS": 5.77}, "barrier_on_the_curves_eV": {"HSE06": "over 2.5", "DD-r²SCAN": "over 2.5", "HISS": "over 2.5"}, "Marcus's_barrier_eV": {"HSE06": "over 2.5", "DD-r²SCAN": "over 2.5", "HISS": "over 2.5"}, "emitted_light_eV": {"HSE06": 4.13, "DD-r²SCAN": 4.41, "HISS": 4.28}, "its_width_at_0_K_eV": {"HSE06": 0.54, "DD-r²SCAN": 0.55, "HISS": 0.55}, "doubts_on_the_cross_section": "In HSE06 the capture releases over three times its relaxation energy, where one vibration gives far too little, and other routes usually take over. An attractive centre often captures much faster through its hydrogen-like states.", "direct_multiphonon_cross_section_at_300_K_cm²": {"HSE06": "under 1e-24", "DD-r²SCAN": "under 1e-24", "HISS": "under 1e-24"}, "in_HSE06": {"coupling_eV_per_u½Å": 0.0084, "coupling_taken_at": "Y_Hf–H_i(+1)", "Sommerfeld_factor_at_300_K": 10.0}}, "hole_capture": {"reaction": "Y_Hf–H_i(0) + h⁺ → Y_Hf–H_i(+1)", "centre": "neutral", "energy_released_eV": {"HSE06": 0.29, "DD-r²SCAN": 0.77, "HISS": 0.81}, "barrier_rests_on_an_extended_curve_in": "HSE06, DD-r²SCAN and HISS", "barrier_on_the_curves_eV": {"DD-r²SCAN": 0.05, "HISS": 0.06}, "Marcus's_barrier_eV": {"HSE06": 0.16, "DD-r²SCAN": 0.06, "HISS": 0.07}, "absorbed_light_that_frees_the_carrier_eV": {"HSE06": 1.58, "DD-r²SCAN": 2.17, "HISS": 2.29}, "doubts_on_the_cross_section": "A value over 1.4e-14 cm² passes what s-wave scattering allows at 300 K, so it only shows that the capture is very fast.", "direct_multiphonon_cross_section_at_300_K_cm²": {"HSE06": 5.2e-16, "DD-r²SCAN": 2.1e-14, "HISS": 1.3e-14}, "its_range_among_the_hybrids_in_decades": 1.6, "in_HSE06": {"coupling_eV_per_u½Å": 0.055, "coupling_taken_at": "Y_Hf–H_i(+1)", "Sommerfeld_factor_at_300_K": 1.0, "coefficient_at_300_K_cm³_per_s": 3.5e-09, "cross_section_cm²": {"150 K": 5.4e-17, "450 K": 1.5e-15}, "its_activation_energy_near_300_K_eV": 0.08}}, "agreement_between_methods": {"the_level_lies": {"in the gap's lower half": "HSE06, DD-r²SCAN and HISS"}, "the_lower_barrier_on_the_curves_is": {"the hole's": "HSE06, DD-r²SCAN and HISS"}, "the_electron's_capture_is": {"inverted": "HSE06, DD-r²SCAN and HISS"}, "the_hole's_capture_is": {"not inverted": "HSE06, DD-r²SCAN and HISS"}, "range_of_λ_among_the_hybrids_as_percent_of_its_mean": 20}, "atoms_in_HSE06": {"orbital_that_takes_the_carrier": "By Löwdin's projections at x = 0.5 and one k-point, which can make like atoms differ, it has 53% on O9 (mostly p), 11% on O11 (mostly p) and 9% on O12 (mostly p), and 8% on the half of the atoms that is furthest from the defect.", "bonds_and_near_distances_that_change_most_Å_from_+1_to_0": ["Hf3–O9 2.159 → 2.012", "O14–Hf3 2.110 → 2.237", "O9–Y1 2.394 → 2.271", "O9–Hf4 2.139 → 2.028", "O13–Hf4 2.110 → 2.211", "O16–Hf4 2.157 → 2.245"], "columns": "atom | place at x = 0, in Å from the defect's middle | move to x = 1, in Å | moments at x = 0 and 1, in μB | Bader charges likewise", "nearest_atoms": ["H1 | -0.39 -1.32 0.03 | -0.01 0.03 0.01 | 0.00 0.00 | 0.60 0.60", "Y1 | 0.39 1.32 -0.03 | 0.01 -0.03 -0.04 | 0.01 0.00 | 2.27 2.26", "O1 | -0.76 -0.55 0.48 | -0.01 0.00 0.06 | 0.01 0.00 | -1.34 -1.34", "O2 | -1.37 -2.90 -0.33 | 0.00 0.01 -0.01 | 0.00 0.00 | -1.37 -1.38", "O3 | -1.52 2.27 -0.38 | 0.01 -0.01 0.03 | 0.00 0.00 | -1.37 -1.37", "O4 | 1.09 2.76 1.43 | 0.00 0.00 -0.01 | 0.00 0.00 | -1.41 -1.41", "O5 | 0.98 -2.52 1.34 | 0.00 0.00 0.01 | 0.00 0.00 | -1.41 -1.42", "O6 | 1.50 2.80 -1.30 | 0.02 0.02 0.00 | 0.01 0.00 | -1.41 -1.41", "O7 | 1.93 0.03 -1.13 | 0.07 0.00 0.03 | 0.01 0.00 | -1.42 -1.42", "O8 | 1.48 0.11 1.63 | 0.00 -0.01 0.01 | 0.00 0.00 | -1.41 -1.42", "Hf1 | -2.70 -1.45 0.38 | 0.00 0.00 0.00 | 0.00 0.00 | 2.76 2.76", "O9 | -0.48 0.50 -2.11 | 0.07 0.02 0.05 | 0.74 0.00 | -0.87 -1.36", "O10 | 1.43 -2.46 -1.26 | -0.03 0.02 0.01 | 0.00 0.00 | -1.41 -1.42", "Hf2 | -0.06 -1.01 2.60 | 0.00 0.00 0.01 | 0.00 0.00 | 2.77 2.77", "O11 | -0.93 -1.95 -2.89 | 0.01 -0.11 -0.08 | 0.09 0.00 | -1.32 -1.36", "Hf3 | 0.90 -1.03 -2.74 | -0.10 0.09 0.04 | 0.00 0.00 | 2.76 2.76", "Hf4 | -2.26 1.69 -2.25 | 0.15 -0.07 0.01 | 0.00 0.00 | 2.76 2.76", "O12 | -0.91 3.05 -2.95 | -0.03 0.10 0.01 | 0.07 0.00 | -1.33 -1.36", "O13 | -3.78 2.77 -1.27 | 0.04 -0.02 0.00 | 0.00 0.00 | -1.40 -1.41", "O14 | 1.88 -2.51 -3.88 | 0.00 0.00 0.00 | 0.00 0.00 | -1.40 -1.41", "O15 | 0.09 -0.33 -4.60 | -0.02 0.00 -0.02 | 0.01 0.00 | -1.35 -1.36", "O16 | -3.27 2.69 -3.87 | 0.03 -0.03 0.00 | 0.00 0.00 | -1.41 -1.41"]}, "curves_in_HSE06": {"columns": "x | Q in u½Å | the cell's energy in eV above its own minimum, of Y_Hf–H_i(+1) | of Y_Hf–H_i(0). Brackets mark a point that the curve leaves out, as one charge's electrons are changing their state there or before it, and a dash one that wasn't obtained.", "points": ["-1.69 | -5.66 | 2.606 | 6.883", "-1.25 | -4.19 | 1.405 | 4.878", "-0.83 | -2.78 | 0.608 | 3.270", "-0.43 | -1.44 | 0.159 | 2.025", "0.00 | 0.00 | 0.000 | 1.009", "0.25 | 0.84 | 0.049 | 0.575", "0.50 | 1.68 | 0.178 | 0.259", "0.75 | 2.51 | (0.314) | 0.066", "1.00 | 3.35 | (0.343) | 0.000", "1.37 | 4.58 | (0.483) | 0.147", "1.74 | 5.82 | (0.920) | 0.610", "2.11 | 7.06 | (1.691) | 1.411", "2.48 | 8.33 | (2.860) | 2.613"]}, "host_crystal": {"primitive_cell_Å": ["5.1136 0.0000 -0.0068", "0.0000 5.1816 0.0000", "-0.8647 0.0000 5.2237"], "supercell_matrix": [[-1, 2, -1], [1, 2, 1], [2, -1, -1]], "nearest_image_Å": 12.4, "means_over_directions_in_r²SCAN": {"optical_permittivity": 4.55, "static_permittivity": 17.6, "mean_longitudinal_optical_phonon_meV": 83}, "masses_of_one_band_and_valley_in_HSE06": {"electron": {"density_of_states": 1.6, "harmonic_mean": 1.3}, "hole": {"density_of_states": 3.1, "harmonic_mean": 2.7}}}, "notes_on_the_results": {"notes_with_values_in_HSE06_unless_they_name_another_method": ["In r²SCAN a carrier spread over the cell on relaxing, so there are no values.", "With no defect, this host traps two holes in HSE06 as an O–O bond, and this level is little deeper than that, if at all. "]}, "run_times": ["HSE06 relaxation and search for lower electronic states in our DFT code, 3 runs (145 atoms): 29 to 60 s each on one H100.", "HSE06 in our DFT code: both charges' relaxations, the points of both curves, and the searches for lower electronic states (145 atoms): 332 s on one H100.", "HSE06 relaxation of the perfect supercell, and band edges in the primitive cell, in our DFT code (144 atoms): 19 s on one H200.", "HSE06 electron–phonon couplings with the band edges in our DFT code (145 atoms): 143 s on one H100.", "DD-r²SCAN in our DFT code: both charges' relaxations, the points of both curves, and the searches for lower electronic states (145 atoms): 423 s on one H100.", "DD-r²SCAN relaxation of the perfect supercell, and band edges in the primitive cell, in our DFT code (144 atoms): 17 s on one H200.", "HISS in our DFT code: both charges' relaxations, the points of both curves, and the searches for lower electronic states (145 atoms): 466 s on one H100.", "HISS relaxation of the perfect supercell, and band edges in the primitive cell, in our DFT code (144 atoms): 49 s on one H200.", "r²SCAN in our DFT code: both charges' relaxations, the points of both curves, and the searches for lower electronic states (145 atoms): 1,265 s on 32 vCPUs (AMD EPYC 9755).", "r²SCAN relaxation of the perfect supercell, and band edges in the primitive cell, in our DFT code (144 atoms): 20 s on 32 vCPUs (AMD EPYC)."]}